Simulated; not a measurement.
{"material": "amorphous SiO₂/largely crystalline HfO₂ with an oxide layer of 75% Be and 25% Ti", "family": "dipole layers between amorphous silica and largely crystalline hafnia", "design": {"dopant": "Ti", "codopant": "Be", "share": 75}, "added_cations_1e14_per_cm2": {"Be": 5.44, "Ti": 1.81}, "method": "Learned potentials made this structure. NEP89 quenched the two films, and PET-MAD relaxed them, and then, with every mass set to 25 u, melted the middle of the stack at 5000 K, held it at 3200 K for 4.5 ps, cooled it to 1400 K in 9 ps and then to 100 K, and relaxed it. r²SCAN at 500 eV (PAW, Γ point, dipole correction) then relaxed it for up to 12 steps, towards 0.12 eV/Å. Atoms tagged 0 stayed where the potentials put them, and those tagged 2 moved as one body. The undoped stacks' and crystalline oxides' values were calculated beforehand in the DFT code, with the same PAW files. A threshold shift is the vacuum step of a blank, which is the same stack with a layer of HfO₂, less this stack's.", "check_against_measurements": "This method missed its check: for six elements, differences between mean shifts were 0.32 V off, where 0.25 was allowed and predicting no change gives 0.44. That supports a large change's direction, and not its size. The other quantities are unchecked. No measured shift was compared for Be. Measured with Ti alone, in other stacks: about +0.25 V for 1 nm of its oxide (Maeng et al., Applied Physics Letters 96, 082905, 2010).", "limits": "There is no silicon channel, gate metal or fixed charge, and the layer was put at the interface by hand. The potentials have no explicit long-range electrostatics. PET-MAD's energies favour large dipoles more than r²SCAN's do, so it probably exaggerates differences between layers. The slab's free faces can set its gap. The melt's height is fixed by an assumed volume for each oxide, which the added thickness mostly repeats.", "note": "This is one small glass. Its step scatters from glass to glass by 0.6 to 1.2 V, depending on the layer, so only the mean of many is a prediction. A state's shares are as the DFT code divides it among the atoms, and another division would give other shares.", "zero_of_the_shifts": "The blank only adds HfO₂ to HfO₂, which should shift nothing, yet its vacuum step lies 0.26 ± 0.05 V from that of the stack with no layer, for an unknown cause. So the zero of these shifts is unsure by about that much, and those from the blank were mostly more negative than the measured ones.", "threshold_shift_of_all_cells_V": {"mean": 0.125, "standard_error": 0.074, "cells": 128, "mean_from_the_stack_with_no_layer": 0.389}, "r2SCAN": {"vacuum_step_hafnia_less_silica_eV": -0.986, "slab_gap_eV": 2.496, "highest_filled_state_shares": {"O": 0.93, "Si": 0.03, "Hf": 0.02, "Be": 0.01, "Ti": 0.01}, "lowest_empty_state_shares": {"O": 0.19, "Si": 0.03, "Hf": 0.01, "Be": 0.01, "Ti": 0.76}, "threshold_shift_V": -0.534, "largest_force_left_eV_per_angstrom": 1.04, "dopants": {"Be": {"effective_coordination_number": 3.31, "oxygen_bond_angstrom": 1.593, "share_of_its_oxygens_on_Si": 0.41, "share_of_its_oxygens_on_Hf": 0.76}, "Ti": {"effective_coordination_number": 4.75, "oxygen_bond_angstrom": 1.899, "share_of_its_oxygens_on_Si": 0.4, "share_of_its_oxygens_on_Hf": 0.7}}, "Si_O_Si_bridges": 40, "oxygens_on_one_Si": 17, "O_O_bonds": 0}, "structure_from_the_learned_potentials": {"cell_angstrom": [10.5, 10.5, 28.0], "elements": "O Si O Si O O O Si O O Si Si O O Si Si O Si O Si O O O O O O Si O O Si Si O Si O O O O O O O O O Si O Si Si Si Si O O O O O O O O Si Si O O O O Si Si O O Si O O O O Si O O Hf O Hf O O O O O O O Hf Hf O Hf O O O O O O O O O O O Hf O Hf O O O Hf Hf O Hf O Hf O O O O Hf O O O O O Hf Hf Hf O Hf O Hf O O O O O Hf Hf O Hf Hf Hf O Hf O Hf O Be O O O O O O Be Be Ti O Ti O Be O Be O Be", "tags": "100110101110011100010110001110011100100000011001011110001000101100111110121121111111111222122111222222212111222122212121222111112221211222211122111111111111111111", "positions_angstrom": [[3.812, 6.469, 12.616], [8.084, 5.656, 6.644], [2.458, 1.23, 7.841], [2.407, 1.174, 13.588], [4.064, 6.144, 9.976], [4.621, 7.228, 5.549], [2.35, 2.713, 9.95], [8.967, 0.831, 7.229], [6.844, 5.665, 11.795], [6.028, 7.941, 10.54], [2.796, 3.305, 11.407], [7.81, 8.662, 6.846], [7.625, 8.585, 8.479], [8.487, 7.16, 10.507], [3.045, 6.195, 11.26], [6.59, 9.156, 9.592], [8.011, 5.58, 8.273], [2.859, 3.557, 5.811], [8.404, 7.239, 6.317], [1.217, 5.002, 16.066], [5.014, 1.647, 7.287], [7.67, 7.904, 12.86], [7.138, 3.178, 11.755], [6.356, 9.006, 6.214], [0.539, 3.223, 8.009], [4.599, 8.04, 8.013], [5.772, 2.596, 11.133], [8.983, 4.662, 10.504], [8.91, 0.469, 16.665], [5.016, 5.669, 5.963], [3.93, 6.607, 8.439], [7.366, 10.021, 10.721], [1.256, 7.354, 9.299], [2.225, 4.804, 11.423], [9.648, 1.973, 6.28], [4.716, 5.544, 7.541], [0.327, 0.618, 10.932], [10.43, 6.488, 8.997], [6.643, 5.344, 5.879], [5.637, 10.237, 8.802], [2.336, 6.854, 8.197], [2.965, 3.714, 7.423], [6.07, 1.26, 8.434], [4.419, 3.394, 11.467], [2.999, 0.111, 16.34], [10.417, 3.417, 6.49], [4.815, 8.59, 6.483], [6.764, 0.052, 12.17], [9.85, 0.458, 8.523], [9.888, 9.057, 12.046], [8.146, 5.535, 15.208], [1.504, 9.897, 16.294], [1.868, 7.245, 10.788], [3.967, 4.629, 5.216], [7.546, 1.38, 7.787], [0.984, 8.976, 9.088], [7.163, 7.204, 11.466], [3.644, 0.997, 6.698], [3.87, 9.921, 6.268], [9.304, 4.615, 6.26], [1.056, 0.275, 13.602], [1.226, 3.705, 5.508], [8.987, 5.959, 9.528], [8.014, 4.512, 11.815], [8.76, 9.914, 6.441], [3.258, 1.998, 5.452], [0.241, 10.281, 9.63], [4.358, 10.127, 15.471], [5.949, 2.404, 9.543], [0.01, 4.771, 15.016], [8.094, 0.558, 12.886], [2.073, 2.758, 8.375], [5.985, 0.216, 17.922], [3.34, 9.106, 20.962], [8.898, 3.438, 15.034], [8.59, 7.845, 19.157], [1.588, 7.992, 21.247], [1.616, 7.719, 19.091], [7.083, 9.428, 15.36], [6.495, 4.992, 17.479], [3.61, 0.365, 13.01], [0.662, 5.253, 17.598], [2.291, 3.83, 16.214], [3.619, 5.182, 18.412], [3.474, 7.1, 18.494], [3.271, 3.363, 17.866], [5.263, 7.776, 19.125], [10.339, 0.078, 22.35], [8.588, 4.176, 22.776], [5.086, 4.176, 22.784], [4.282, 7.214, 16.64], [8.59, 1.37, 22.725], [1.591, 9.43, 22.774], [3.686, 9.418, 17.729], [9.73, 9.665, 14.708], [7.018, 7.452, 17.069], [10.338, 9.106, 20.961], [8.587, 9.428, 22.776], [5.088, 6.619, 22.726], [3.34, 5.326, 22.352], [10.336, 1.329, 20.765], [3.34, 0.075, 22.353], [1.585, 6.62, 22.719], [1.503, 3.004, 19.061], [1.584, 1.372, 22.722], [0.067, 0.879, 15.706], [4.257, 0.368, 19.021], [8.34, 2.696, 18.946], [6.839, 0.076, 22.352], [3.341, 3.856, 20.961], [8.587, 2.74, 21.25], [7.135, 2.87, 15.853], [6.834, 3.857, 20.963], [3.34, 1.329, 20.77], [5.089, 9.427, 22.779], [10.122, 3.612, 18.504], [6.833, 6.58, 20.77], [2.723, 8.346, 14.32], [6.836, 9.108, 20.96], [3.036, 1.175, 17.67], [10.338, 6.578, 20.766], [8.587, 7.991, 21.25], [6.837, 5.325, 22.354], [10.297, 6.991, 18.485], [10.098, 7.113, 13.815], [5.6, 8.873, 16.681], [2.494, 1.379, 15.237], [3.806, 6.741, 14.591], [1.591, 4.178, 22.776], [3.34, 6.579, 20.768], [5.092, 1.37, 22.728], [10.057, 2.811, 16.669], [8.59, 6.617, 22.72], [0.841, 8.223, 15.064], [7.169, 6.379, 18.75], [10.34, 3.854, 20.961], [5.088, 7.989, 21.251], [1.59, 2.74, 21.249], [10.339, 5.326, 22.349], [10.359, 7.717, 16.701], [6.682, 2.149, 17.788], [5.731, 7.51, 14.746], [5.088, 2.739, 21.253], [6.837, 1.331, 20.768], [5.641, 3.574, 15.706], [2.196, 2.524, 12.687], [5.677, 1.152, 11.776], [1.939, 6.337, 15.508], [8.962, 5.337, 18.715], [8.914, 4.528, 13.144], [5.001, 2.365, 19.128], [8.462, 9.906, 15.671], [4.507, 10.066, 13.856], [9.912, 0.168, 12.69], [5.223, 4.921, 15.051], [6.551, 5.988, 15.87], [4.924, 2.801, 16.771], [9.49, 5.753, 14.201], [9.772, 1.922, 14.177], [6.681, 8.582, 14.048], [5.844, 9.591, 13.13], [9.251, 8.018, 12.946]]}, "structure_after_r2SCAN": {"cell_angstrom": [10.5, 10.5, 28.0], "elements": "O Si O Si O O O Si O O Si Si O O Si Si O Si O Si O O O O O O Si O O Si Si O Si O O O O O O O O O Si O Si Si Si Si O O O O O O O O Si Si O O O O Si Si O O Si O O O O Si O O Hf O Hf O O O O O O O Hf Hf O Hf O O O O O O O O O O O Hf O Hf O O O Hf Hf O Hf O Hf O O O O Hf O O O O O Hf Hf Hf O Hf O Hf O O O O O Hf Hf O Hf Hf Hf O Hf O Hf O Be O O O O O O Be Be Ti O Ti O Be O Be O Be", "tags": "100110101110011100010110001110011100100000011001011110001000101100111110121121111111111222122111222222212111222122212121222111112221211222211122111111111111111111", "positions_angstrom": [[3.941, 6.356, 12.506], [8.084, 5.656, 6.644], [2.458, 1.23, 7.841], [2.607, 1.09, 13.378], [4.096, 6.112, 9.95], [4.621, 7.228, 5.549], [2.443, 2.739, 9.915], [8.967, 0.831, 7.229], [7.006, 5.769, 11.887], [6.113, 7.955, 10.538], [2.856, 3.319, 11.358], [7.81, 8.662, 6.846], [7.625, 8.585, 8.479], [8.592, 7.164, 10.477], [3.06, 6.162, 11.208], [6.604, 9.186, 9.576], [8.011, 5.58, 8.273], [2.859, 3.557, 5.811], [8.404, 7.239, 6.317], [1.715, 5.159, 15.693], [5.014, 1.647, 7.287], [7.999, 8.09, 12.682], [7.195, 3.29, 11.734], [6.356, 9.006, 6.214], [0.539, 3.223, 8.009], [4.599, 8.04, 8.013], [5.835, 2.658, 11.155], [9.001, 4.63, 10.384], [8.987, 0.774, 16.421], [5.016, 5.669, 5.963], [3.93, 6.607, 8.439], [7.385, 10.126, 10.633], [1.257, 7.383, 9.284], [2.219, 4.791, 11.408], [9.648, 1.973, 6.28], [4.716, 5.544, 7.541], [0.317, 0.921, 10.836], [10.43, 6.488, 8.997], [6.643, 5.344, 5.879], [5.637, 10.237, 8.802], [2.336, 6.854, 8.197], [2.965, 3.714, 7.423], [6.07, 1.26, 8.434], [4.472, 3.45, 11.464], [3.327, 0.127, 16.176], [10.417, 3.417, 6.49], [4.815, 8.59, 6.483], [6.875, 0.102, 12.125], [9.85, 0.458, 8.523], [9.988, 9.337, 11.302], [8.725, 5.727, 14.959], [1.811, 9.928, 16.095], [1.891, 7.227, 10.774], [3.967, 4.629, 5.216], [7.546, 1.38, 7.787], [0.984, 8.976, 9.088], [7.286, 7.283, 11.446], [3.644, 0.997, 6.698], [3.87, 9.921, 6.268], [9.304, 4.615, 6.26], [1.304, 0.04, 13.384], [1.226, 3.705, 5.508], [9.014, 5.951, 9.476], [8.124, 4.573, 11.744], [8.76, 9.914, 6.441], [3.258, 1.998, 5.452], [0.035, 10.152, 9.816], [4.621, 10.196, 15.256], [5.954, 2.374, 9.577], [0.528, 4.937, 14.614], [8.309, 0.544, 12.75], [2.073, 2.758, 8.375], [6.409, 0.191, 17.661], [3.839, 9.172, 20.644], [9.429, 3.598, 14.724], [9.089, 7.938, 18.818], [2.087, 8.057, 20.93], [2.069, 7.752, 18.771], [7.314, 9.597, 15.117], [6.979, 5.14, 17.145], [3.793, 0.314, 12.767], [1.167, 5.338, 17.227], [2.914, 4.099, 15.768], [4.143, 5.189, 18.128], [3.924, 7.086, 18.262], [3.825, 3.421, 17.433], [5.733, 7.829, 18.797], [10.838, 0.144, 22.033], [9.086, 4.242, 22.459], [5.585, 4.242, 22.466], [4.598, 7.301, 16.403], [9.089, 1.436, 22.408], [2.089, 9.496, 22.457], [4.014, 9.524, 17.512], [9.96, 9.786, 14.614], [7.436, 7.598, 16.761], [10.837, 9.172, 20.644], [9.086, 9.494, 22.459], [5.587, 6.685, 22.409], [3.839, 5.392, 22.035], [10.834, 1.395, 20.448], [3.839, 0.141, 22.036], [2.084, 6.686, 22.402], [2.018, 3.134, 18.718], [2.083, 1.438, 22.405], [0.388, 0.916, 15.481], [4.711, 0.508, 18.733], [8.873, 2.741, 18.599], [7.337, 0.142, 22.035], [3.84, 3.922, 20.644], [9.086, 2.806, 20.933], [7.712, 3.08, 15.552], [7.333, 3.923, 20.645], [3.839, 1.395, 20.453], [5.588, 9.493, 22.462], [10.643, 3.72, 18.198], [7.332, 6.646, 20.453], [3.332, 8.468, 14.003], [7.335, 9.174, 20.643], [3.432, 1.291, 17.386], [10.837, 6.644, 20.449], [9.086, 8.057, 20.933], [7.336, 5.391, 22.037], [10.764, 7.086, 18.103], [10.488, 7.363, 13.312], [5.906, 8.971, 16.451], [2.647, 1.382, 15.009], [4.275, 6.667, 14.413], [2.09, 4.244, 22.459], [3.838, 6.645, 20.451], [5.591, 1.436, 22.411], [10.598, 2.897, 16.34], [9.088, 6.683, 22.403], [1.257, 8.389, 14.65], [7.642, 6.506, 18.429], [10.838, 3.92, 20.644], [5.587, 8.055, 20.934], [2.089, 2.806, 20.931], [10.838, 5.392, 22.032], [10.829, 7.752, 16.285], [7.374, 2.025, 17.366], [6.126, 7.545, 14.518], [5.586, 2.805, 20.936], [7.336, 1.397, 20.451], [6.203, 3.7, 15.482], [2.254, 2.454, 12.574], [5.842, 1.288, 11.938], [2.32, 6.558, 15.141], [9.456, 5.435, 18.361], [9.227, 4.578, 12.91], [5.476, 2.423, 18.8], [8.66, 10.109, 15.438], [4.406, 9.716, 13.637], [10.13, 0.444, 12.46], [5.732, 5.019, 14.802], [7.09, 6.128, 15.576], [5.482, 2.757, 16.397], [9.958, 5.995, 13.912], [10.184, 1.956, 13.868], [6.972, 8.701, 13.856], [5.986, 9.524, 12.948], [9.576, 8.137, 12.298]]}, "run_times": ["melt and quench of 2 cells with the learned potential PET-MAD, 64 runs (162 atoms): 3,351 to 7,059 s each on 4 vCPUs (AMD EPYC).", "r²SCAN relaxation, 128 runs (162 atoms): 124 to 1,234 s each on 16 vCPUs (AMD EPYC, Intel Xeon).", "HSE06 single point, 4 runs (162 atoms): 381 to 1,154 s each on 16 vCPUs (AMD EPYC, Intel Xeon)."]}